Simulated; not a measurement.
{"formula": "HgCd5O6", "space_group": "C2/m", "property": "optical response and colour of a metal", "method": {"name": "r²SCAN", "program": "dft", "known_error": "In our tests on 21 metals, its reflectance near 633 nm missed the measured one by 4 percentage points in the median, but by 19 to 28 in copper, TiN and AuAl₂, and in an earlier test by 38 in VN."}, "notes": ["The spectrum is that of independent particles, without local fields or spin–orbit coupling. The free electrons' damping isn't calculated, but taken as 0.1 eV. The transitions between bands are smeared by 0.1 eV, and their lifetimes, which would smooth peaks and dips, are left out.", "A reflectance is a flat surface's at normal incidence, and the colour is that of its mirror reflection in daylight. They and ε are means over polarisations. The film is free-standing and has that mean ε, and the sunlight is AM1.5G. The sphere is far smaller than the wavelength, and a value for a range is a mean over photon energy."], "caution": "The crystal's structure or ground state is in some doubt; see the notes after the results.", "structure": {"cell": {"a": 5.806, "b": 10.03, "c": 5.803, "beta": 109.75}, "sites": [["Hg", "2a", 0, 0, 0], ["Cd", "2d", 0, 0.5, 0.5], ["Cd", "4g", 0, 0.3334, 0], ["Cd", "4h", 0, 0.1653, 0.5], ["O", "4i", 0.2578, 0, 0.742], ["O", "8j", 0.2458, 0.3292, 0.7473]], "relaxed_in": "r²SCAN", "starting_structure": "a calculated one from the Alexandria database"}, "values": {"unscreened_plasma_energy_of_free_electrons_eV": null, "polarisation_of_plasmon_and_onset": "none, as they are those of the mean ε", "lowest_plasmon_eV": null, "interband_onset_eV": 1.52, "reflectance_percent": {"450 nm": 23, "550 nm": 23, "633 nm": 23, "650 nm": 23}, "permittivity_at_633_nm": {"ε1": 7.3, "ε2": 2.5}, "interband_ε2": {"0.5 eV": 0.33, "0.75 eV": 0.07, "1 eV": 0.07, "1.25 eV": 0.09, "1.5 eV": 0.8, "2 eV": 2.5, "3 eV": 3.9, "5 eV": 4.4}, "colour_CIELAB": {"L*": 55, "a*": 0, "b*": 0, "C*": 0}, "sunlight_absorbed_by_an_opaque_piece_percent": 79, "daylight_through_a_10_nm_film_percent": 69, "width_of_hyperbolic_range_eV": 0.0, "absorption_of_a_small_sphere_in_water_um2_per_um3": {"400 to 700 nm": 7.4, "700 to 1350 nm": 0.88}, "mean_interband_ε2_from_800_to_2500_nm": 0.19}, "ground_state": {"method": "r²SCAN", "program": "dft", "energy_above_hull_meV_per_atom": 39, "magnetic_order": "none"}, "notes_on_the_results": {"notes": ["In this method it is a semimetal, whose few free carriers depend on how the Fermi level is smeared. Their plasma energy comes out about 0.8 eV (0.9 at 55° from c, 0.8 along b and 0.8 at 35° from a), which is too rough to count as a value, and the plasmon gets none either.", "Up to 8 eV, the mean ε₂ of the transitions between bands has local peaks of 4.4 at 3.2 eV, 4.5 at 5.0 eV and 4.0 at 6.6 eV. It first reaches 1 at 1.52 eV.", "Between 0.5 and 5 eV, a small sphere of it in water absorbs with its most prominent peak at 3.44 eV, where its cross-section for each volume is 19 μm² per μm³ and ε is 3.7 + 3.8i for the polarisation that absorbs most. By 5 eV that cross-section has risen further, to 31. The sphere's plasmon needs ε₁ near −3.5 and a small ε₂.", "The remaining notes are on the crystal's structure and ground state.", "The ground state's bands, in r²SCAN, touch or overlap only slightly, and that functional can close a real gap."]}, "run_times": {"this_property": ["r²SCAN single point with independent-particle optics (12 atoms, 448 k-points, 51 empty bands): 34 min on 16 vCPUs (AMD EPYC)."]}}